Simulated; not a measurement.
{"formula": "Sc5CoBi2", "space_group": "Pbam", "property": "plasma frequency and Fermi velocity", "method": {"name": "r²SCAN", "program": "The DFT code and BoltzTraP2 26.3.1", "known_error": "In our tests on 28 metals, its plasma frequencies missed the measured ones by 13% in the median and were mostly too high, most of all in the magnets Fe and FeSn, at 1.7 and 2.6 times the measured."}, "notes": ["BoltzTraP2 interpolated the bands from 684 irreducible k-points. The sums over the Fermi surface are at 300 K, without spin–orbit coupling. The plasma frequency is Drude's, unscreened. All electrons are taken to have one mean free path λ, which isn't calculated. Correlations that make electrons heavier are left out.", "These are the figures of the magnetic order that is given, and can change much with that order.", "The remaining notes are on the crystal's structure and ground state.", "r²SCAN puts the magnetic metals Cr, Fe and Co too low in energy beside many of their compounds, so one that has been made can seem unstable, most of all where that element is among its competing phases."], "caution": "The crystal's structure or ground state is in some doubt; see the notes after the results.", "structure": {"cell": {"a": 7.446, "b": 11.555, "c": 4.264}, "sites": [["Sc", "2a", 0, 0, 0], ["Sc", "4g", 0.1303, 0.3167, 0], ["Sc", "4h", 0.1767, 0.5582, 0.5], ["Co", "2c", 0, 0.5, 0], ["Bi", "4h", 0.0669, 0.825, 0.5]], "relaxed_in": "r²SCAN", "starting_structure": "a calculated one from the Alexandria database"}, "values": {"plasma_frequency_eV": 1.31, "rms_fermi_velocity_1e5_m_per_s": 1.95, "resistivity_times_mean_free_path_1e-16_ohm_m2": 61.7, "lowest_plasma_frequency_eV": 0.87, "highest_plasma_frequency_eV": 1.68, "resistivity_times_mean_free_path_along_best_axis_1e-16_ohm_m2": 41.4, "resistivity_times_mean_free_path_along_worst_axis_1e-16_ohm_m2": 117, "spin_polarisation_of_current_percent": -13}, "ground_state": {"method": "r²SCAN", "program": "dft", "energy_above_hull_meV_per_atom": 30, "magnetic_order": "ferromagnetic", "kind_of_order_is_decided_in_this_method": false}, "notes_on_the_results": {"notes": ["The plasma frequency is 1.68 eV along c, 1.24 along a and 0.87 along b, with a root mean square of 1.31.", "The resistivity times λ is 41.4 × 10⁻¹⁶ Ω m² along c, 62.6 along a and 117 along b, with a harmonic mean of 61.7.", "The mean plasma frequency is 0.86 eV for the majority spin and 0.98 eV for the minority spin, which add in squares. In these sums the two spins have 0.15 and 0.24 states per eV and atom, with root-mean-square velocities of 2.07 and 1.87 × 10⁵ m/s. With one relaxation time, the current's spin polarisation is 13%, in favour of the minority spin.", "The remaining notes are on the crystal's structure and ground state.", "DFT often gives a metal weak moments that the real one lacks, so this one's may not be real."]}, "run_times": {"this_property": ["r²SCAN single point with band energies, 8 runs (16 atoms, 240 k-points, spin-polarised): from 71 s (bands at 108 k-points) to 2.6 min (bands at 320 k-points) on 16 vCPUs, summing to 14 min.", "BoltzTraP2, band interpolation and Boltzmann transport, 4 runs (16 atoms, 20 bands): from 4 s (276 irreducible k-points) to 7 s (684 irreducible k-points) on 4 vCPUs (Intel Xeon), summing to 21 s.", "Together these used 3.8 vCPU-hours."]}}